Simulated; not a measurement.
{"formula": "Ca2TaIr4Ga3", "space_group": "P-4m2", "property": "orbital make-up of the electronic states", "method": {"name": "r²SCAN, with Löwdin's projections of the states", "program": "our DFT code", "known_error": "In our tests on 61 crystals, our DFT code and VASP agreed within 0.05 eV on a centre and 1 point on a share nine times in ten, but another choice of orbitals often changes a share by 10 to 60% of itself, and typically moves a centre by 0.1 eV, or by 0.3 for an early metal's d and 0.7 for a metal's p."}, "notes": ["Our DFT code projects the states on free atoms' orbitals, made orthogonal by Löwdin's method, and our own script averages over energy, so counts and shares are approximate.", "A shell's centre is the mean energy of the middle 80% of its filled states, over all its element's atoms, and its marks are the means around their 10% and 90% points. Its count includes its share of the bonds, so a formally empty shell has one too.", "Energies are from the Fermi level, and states are counted down to −12 eV, or −17 for Ta 5d, Ga 4s and Ga 4p. A shell may have gaps between its marks, so its centre is a mean and needn't be a level. Weight in a distant band can pull a mark far out, and the centre too.", "Densities of states are of both spins, and are converged to about 5%, except beside narrow peaks and in dips. Those at the Fermi level are averaged over about 0.1 eV, so beside a steep edge they take in its tail.", "The rest of the states lies in shells that aren't named, such as most elements' outer s, or in no orbital, as between the atoms. Most metals' empty p shells aren't projected on, so their neighbours' counts and shares take in part of that weight.", "The empty d shell of Ca is projected on for the shares, and not for the counts.", "The d shell of Ca is wide enough to take in part of the neighbours' states, so its weight at the Fermi level can be too high.", "These states are calculated without spin–orbit coupling, which would split Ir 5d and Ta 5d."], "values": {"filled_shells": {"Ta 5d": {"electrons_per_atom": 3.8, "centre_eV": -3.07, "lower_mark_eV": -5.2, "upper_mark_eV": -0.5}, "Ir 5d": {"electrons_per_atom": 8.2, "centre_eV": -2.72, "lower_mark_eV": -4.5, "upper_mark_eV": -1.0}, "Ga 4s": {"electrons_per_atom": 1.3, "centre_eV": -7.1, "lower_mark_eV": -8.7, "upper_mark_eV": -2.4}, "Ga 4p": {"electrons_per_atom": 2.4, "centre_eV": -3.31, "lower_mark_eV": -5.6, "upper_mark_eV": -0.7}}, "states_at_the_fermi_level_per_eV_per_atom": 0.41, "mean_states_per_eV_per_atom_in_ranges_from_the_fermi_level": {"−1.5 to 0 eV": 0.7, "−0.3 to 0 eV": 0.41, "0 to 0.3 eV": 0.4, "0 to 1.5 eV": 0.52}, "shares_at_the_fermi_level_percent": {"Ir 5d": 41, "Ga 4p": 24, "Ta 5d": 13, "Ca 3d": 8, "Ga 4s": 4, "the rest": 10}, "states_at_the_fermi_level_per_eV_per_atom_of_its_element": {"Ca 3d": 0.17, "Ta 5d": 0.54, "Ir 5d": 0.42, "Ga 4s": 0.051, "Ga 4p": 0.33}}, "structure": {"cell": {"a": 4.159, "c": 10.765}, "sites": [["Ca", "2g", 0, 0.5, 0.2728], ["Ta", "1a", 0, 0, 0], ["Ir", "1c", 0.5, 0.5, 0.5], ["Ir", "1d", 0, 0, 0.5], ["Ir", "2g", 0, 0.5, 0.8625], ["Ga", "1b", 0.5, 0.5, 0], ["Ga", "2g", 0, 0.5, 0.6261]], "relaxed_in": "r²SCAN", "starting_structure": "a calculated one from the Alexandria database"}, "ground_state": {"method": "r²SCAN", "program": "our DFT code", "energy_above_hull_meV_per_atom": 63, "magnetic_order": "none"}, "notes_on_the_results": {"notes": ["Within 1.5 eV of the Fermi level the density of states, per eV and atom and averaged over about 0.1 eV, is highest (1.09) at −1.25 eV. Within 1.5 eV of the Fermi level it is lowest (0.39) at +0.15 eV."]}, "run_times": {"this_property": ["Our DFT code, r²SCAN single point with density of states, 2 runs (10 atoms, 324 k-points, 1,536-point k-mesh for the density of states): 37 to 40 s each on 16 vCPUs (AMD EPYC).", "Of these, the runs added for the analysis of the shells (methods run: r²SCAN) used 9.9 vCPU-minutes.", "Of these, the runs added for the analysis of the Fermi level (methods run: r²SCAN) used 11 vCPU-minutes.", "A calculation may also rest on runs that weren't added for it."]}}